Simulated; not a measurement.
{"step": "CH2CHCHCH2* → CH2CHCHCH* + H*", "face": "Ru(10-15)", "about": "Part of a network of reactions for the thermal atomic layer deposition of Ru on itself. The slab was cut from the crystal at rev-vdW-DF2's lattice (a = 2.711, c = 4.276 Å), and is 7.2 Å thick, with its lowest 50% of atoms held. It has narrow (0001) terraces, between steps of both close-packed sorts. In rev-vdW-DF2's tests of this slab with Cl, CO and an adatom, a finer k-mesh than the energies' moved an energy of adsorption by up to 0.01 eV (0.6%), a wider cell (where the site was the same) by 0.01 eV (0.6%), and more held layers by 0.13 eV (7.0%), where the percentages are of those energies' mean size.", "method": "Plane-wave PAW DFT in our DFT code. rev-vdW-DF2 made the structures and vibrations, from starts that learned potentials proposed, and r²SCAN+rVV10, optB88-vdW and RPBE are single points on those structures. optB88-vdW is close kin to rev-vdW-DF2, so their agreement shows little, and RPBE has no dispersion, so it binds large fragments too weakly. A star marks what is adsorbed. Each fragment is alone in its cell on a clean face, where a film that grows is crowded and rough. Energies are electronic, with no zero-point energy unless they say so. The slab is Ru80, with its lowest 40 atoms held, in a cell of 1.35 nm² by 22.5 Å, with a dipole correction. Its k-mesh is 2×2 shifted for structures and 3×3 for energies, which are extrapolated from a Gaussian smearing of 0.2 eV. Each energy had a search for lower electronic states. rev-vdW-DF2's also tested for a magnet, and the other methods have spin only where it found one. Wavenumbers are with the slab held still, so by the reduced mass the stretch of a bond to one of its atoms is too low, by up to about half where that atom is much the lighter. Reactants and products are each at their lowest found, and apart, from runs that aren't among those timed here. Free molecules and solids were relaxed in rev-vdW-DF2 too, in cells and meshes of their own, and each method has one cutoff for them and the slab. Atoms count as bonded within 1.22 times the sum of their covalent radii plus 0.1 Å, and hollows of different stacking aren't told apart.", "search": "The learned potential PET-MAD began 18 scans and 40 guesses with the bonds half made, and refined the lowest, which it also tried at 24 other places. Another learned potential climbed from 32 copies of the lowest tops. DFT tried 4 of the lowest paths, and a lower one may exist. Moves between sites and conformers are taken to be faster than the step. One calculator jumped between all these structures, which is the likely cause of any warning on its trajectory's energy.", "known_errors": ["Against 15 barriers of small molecules on Ru, Rh, Ir and NiAl, derived from measurements (three are those of functionals that match molecular beams, one of them RPBE), the mean absolute error was 0.41 eV (46% of the mean size) in rev-vdW-DF2, 0.50 (55%) in r²SCAN+rVV10, 0.35 (39%) in optB88-vdW and 0.16 (18%) in RPBE. On average rev-vdW-DF2 put the 7 from the gas 0.56 eV (77%) too low, the 5 splittings on the surface 0.29 eV (31%) too low and the 3 recombinations 0.28 eV (22%) too high. In rev-vdW-DF2, 29 differences between them of over 0.2 eV (0.87 on average) were 58% off, and 86% had the right sign. So rev-vdW-DF2 missed our pass mark (0.2 eV and 25%, with differences under 50% off and 85% right in sign). RPBE met it. Trends between faces are barely tested. No measured case had a halogen, a precursor or a large ligand, or was on Mo or a silicide.", "A random 162 steps were searched again on PET-MAD alone, about three times as hard and from another seed. In rev-vdW-DF2 its top was over 0.1 eV lower (about 14% of a typical barrier) in 24, and that much higher in 11. Only 10 of the lower ones were converged saddles that lead to the products, and those were at most 0.5 eV lower.", "As a test of the program alone, VASP made r²SCAN+rVV10 single points on the same structures for 1099 steps of smaller fragments without spin. Its barriers differed from our DFT code's by a mean 0.004 eV (0.6% of their mean size), and by at most 0.03."], "outcome": "The top is a saddle that was converged on DFT's forces, with a negative curvature along its mode. DFT relaxations from its two sides gave the structures before and after it. Those could stop at 0.05 eV/Å, so either may be a shelf and no true minimum.", "top_above_the_reactants_eV": {"rev-vdW-DF2": 0.91, "r²SCAN+rVV10": 0.96, "optB88-vdW": 0.98, "RPBE": 1.16, "range": "0.25 eV, 25% of their mean size (0.07 eV without RPBE)"}, "top_above_the_free_molecule_eV": {"rev-vdW-DF2": -2.26, "r²SCAN+rVV10": -2.61, "optB88-vdW": -2.07, "RPBE": -0.88, "range": "1.73 eV, 88% of their mean size (0.54 eV without RPBE)", "signs": "agree"}, "reaction_energy_eV": {"rev-vdW-DF2": 0.27, "r²SCAN+rVV10": 0.2, "optB88-vdW": 0.47, "RPBE": 0.67, "range": "0.47 eV, 117% of their mean size (0.27 eV without RPBE)", "signs": "agree"}, "rates": {"about": "By transition-state theory, at kT/h over the highest in free energy of the top and the two sides, with no tunnelling, diffusion or count of equivalent paths. Where two fragments meet, a constant is per site, and is to be multiplied by both coverages. The adsorbate's atoms vibrate harmonically on a rigid slab, with imaginary modes and those under 50 cm⁻¹ raised to that, which understates the entropy of what is loosely bound.", "°C": [200, 300, 400], "forward": {"rev-vdW-DF2_zero_point_change_to_the_top_eV": -0.14, "rev-vdW-DF2_prefactor_over_the_top_at_300_°C_per_s": "3.5e+12", "log10_rate_constant_per_s": {"rev-vdW-DF2": [4.3, 5.8, 6.8], "r²SCAN+rVV10": [3.7, 5.3, 6.4], "optB88-vdW": [3.5, 5.1, 6.3], "RPBE": [1.6, 3.6, 5.0], "range": [2.7, 2.2, 1.8], "range_without_RPBE": [0.8, 0.7, 0.5]}}, "backward": {"rev-vdW-DF2_zero_point_change_to_the_top_eV": 0.1, "rev-vdW-DF2_prefactor_over_the_top_at_300_°C_per_s": "9.4e+12", "log10_rate_constant_per_s": {"rev-vdW-DF2": [5.1, 6.5, 7.5], "r²SCAN+rVV10": [3.8, 5.4, 6.5], "optB88-vdW": [6.4, 7.6, 8.4], "RPBE": [6.7, 7.8, 8.6], "range": [2.9, 2.4, 2.1], "range_without_RPBE": [2.6, 2.2, 1.9]}}, "from_the_gas": {"about": "Of an ideal gas that is trapped at every collision, and then either leaves or takes this step, on 15 sites a nm².", "collisions_per_site_and_s_at_10_Pa": [11000.0, 10000.0, 9200.0], "log10_chance_per_collision": {"rev-vdW-DF2": [0.0, 0.0, 0.0], "r²SCAN+rVV10": [0.0, 0.0, 0.0], "optB88-vdW": [0.0, 0.0, 0.0], "RPBE": [0.0, 0.0, 0.0], "range": [0.0, 0.0, 0.0], "range_without_RPBE": [0.0, 0.0, 0.0]}}}, "in_rev-vdW-DF2": {"apart": {"CH2CHCHCH2*": "C to 1 Ru (×2); C to 2 Ru (×2)", "CH2CHCHCH*": "C to 3 Ru; H to 1 Ru; C to 2 Ru (×2); C to 1 Ru", "H*": "H to 2 Ru"}, "along_the_path": {"before": {"eV_against_the_top_on_the_structures_mesh": -0.34, "parting_C1–H3_Å": 1.15, "bonded": "C to 2 Ru; H to 1 Ru; C to 1 Ru (×3)"}, "top": {"eV_against_the_top_on_the_structures_mesh": 0.0, "parting_C1–H3_Å": 1.61, "bonded": "C to 2 Ru; H to 1 Ru; C to 1 Ru (×3)"}, "after": {"eV_against_the_top_on_the_structures_mesh": -0.55, "parting_C1–H3_Å": 2.72, "bonded": "C to 2 Ru; H to 2 Ru; C to 1 Ru (×3)"}}, "at_the_top": {"bonds_to_the_slab_Å": {"C1–Ru(s)": [2.05, 2.18], "H3–Ru(s)": [1.68], "C4–Ru(s)": [2.2], "C6–Ru(s)": [2.37], "C8–Ru(s)": [2.21]}, "own_bonds_Å": {"C1–C4": 1.43, "C4–C6": 1.46, "C6–C8": 1.42}, "bader_charge_e": -0.48, "bader_charges_e": {"C1": -0.29, "C4": -0.1, "C6": -0.09, "C8": -0.14}, "work_function_eV": {"clean": 4.87, "with_it": 4.51}, "d_band_centre_of_the_bonded_atoms_when_clean_eV": -1.42, "largest_move_of_a_slab_atom_Å": 0.11, "wavenumbers_cm-1": "838i 89 116 240 280 327 378 452 494 536 665 720 761 843 869 893 925 1038 1065 1182 1215 1356 1377 1427 1760 2986 2987 3003 3025 3072", "structure_Å": "C1 0.00 0.00 1.62; H2 -0.93 -0.10 2.20; H3 0.26 1.59 1.70; C4 1.09 -0.85 1.98; H5 0.94 -1.63 2.73; C6 2.46 -0.61 1.55; H7 3.14 -1.46 1.67; C8 3.05 0.67 1.35; H9 2.54 1.56 1.73; H10 4.14 0.72 1.36; Ru(s) -0.03 1.33 0.06; Ru(s) 0.27 -1.46 0.03; Ru(s) 2.34 0.16 -0.68"}}, "notes": ["No barrier was sought between the gas and its adsorbed state."], "run_times": ["a search for a fragment's poses with the learned potential PET-MAD (90 atoms): 437 s on 16 vCPUs (AMD EPYC).", "a search for a step's saddles with the learned potential PET-MAD (90 atoms): 958 s on 16 vCPUs (AMD EPYC).", "rev-vdW-DF2 search for a saddle and its ends in our DFT code, with the learned potential PET-MAD choosing the steps, 2 runs (90 atoms): 769 to 1,808 s each on 16 vCPUs (AMD EPYC, Intel Xeon).", "rev-vdW-DF2 relaxation of a slab in our DFT code (80 atoms): 45 s on 16 vCPUs (AMD EPYC).", "rev-vdW-DF2 single point on a slab in our DFT code, with a search for lower electronic states, 3 runs (80 to 90 atoms): 29 to 407 s each on 16 vCPUs (AMD EPYC).", "r²SCAN+rVV10 single point on a slab in our DFT code, with a search for lower electronic states, 2 runs (80 to 90 atoms): 156 to 274 s each on 16 vCPUs (AMD EPYC).", "optB88-vdW single point on a slab in our DFT code, with a search for lower electronic states, 2 runs (80 to 90 atoms): 54 to 122 s each on 16 vCPUs (AMD EPYC, Intel Xeon).", "RPBE single point on a slab in our DFT code, with a search for lower electronic states, 2 runs (80 to 90 atoms): 37 to 65 s each on 16 vCPUs (AMD EPYC, Intel Xeon).", "searches for saddles and their ends with a learned potential, and not DFT (90 atoms): 18 s on one shared H100.", "rev-vdW-DF2 force constants of an adsorbate by finite differences in our DFT code, 2 runs (90 atoms): 889 to 1,223 s each on 16 vCPUs (Intel Xeon)."]}